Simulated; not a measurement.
{"formula": "RbScS2", "space_group": "R-3m", "property": "spin–orbit splittings at the band edges", "method": {"name": "r²SCAN with spin–orbit coupling", "program": "dft", "known_error": "In our tests on 11 semiconductors with no atom heavier than tellurium, r²SCAN's split-off energies were typically 5% under the measured ones (in Carrier and Wei, arXiv:cond-mat/0403409), while its gaps are usually too narrow, and its spin splittings have had only one test against measurement (Sakano et al., arXiv:1205.3005)."}, "notes": ["The bands, and so the gap, were made self-consistent with spin–orbit coupling, with no atom moved.", "The crystal has an inversion, which with time reversal keeps every level twofold, so no band's spins are split.", "Coordinates of k are in the reciprocal axes of the conventional cell.", "The remaining notes are on the crystal's structure and ground state.", "The gap in r²SCAN is typically 20 to 30% too narrow, by our tests."], "values": {"r²SCAN_gap_without_the_coupling_eV": 2.13, "r²SCAN_gap_with_the_coupling_eV": 2.1, "valence_top_at": "Γ", "conduction_bottom_at": "zone-boundary point k = (0, 0.5, 1)", "valence_spin_splitting_meV": 0, "valence_spin_splitting_coefficient_α_eV_Å": 0, "conduction_spin_splitting_meV": 0, "conduction_spin_splitting_coefficient_α_eV_Å": 0}, "structure": {"cell": {"a": 3.85, "c": 22.754}, "sites": [["Rb", "3a", 0, 0, 0], ["Sc", "3b", 0, 0, 0.5], ["S", "6c", 0, 0, 0.2278]], "relaxed_in": "r²SCAN", "starting_structure": "a measured one from the Crystallography Open Database"}, "ground_state": {"method": "r²SCAN", "program": "dft", "energy_above_hull_meV_per_atom": 0, "magnetic_order": "none"}, "notes_on_the_results": {"notes": ["Without the coupling, neither edge is a threefold level that lies clear of the other bands, so no split-off energy is given."]}, "run_times": {"this_property": ["r²SCAN+SOC single point with band energies (4 atoms, 100 k-points, with a search for the band edges over many further k-points): 7 s on 16 vCPUs (AMD EPYC)."]}}